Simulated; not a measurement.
{"material": "amorphous SiO₂/largely crystalline HfO₂ with an oxide layer of 75% Dy and 25% Rb", "family": "dipole layers between amorphous silica and largely crystalline hafnia", "design": {"dopant": "Rb", "codopant": "Dy", "share": 75}, "added_cations_1e14_per_cm2": {"Dy": 5.44, "Rb": 1.81}, "method": "Learned potentials made this structure. NEP89 quenched the two films, and PET-MAD relaxed them, and then, with every mass set to 25 u, melted the middle of the stack at 5000 K, held it at 3200 K for 4.5 ps, cooled it to 1400 K in 9 ps and then to 100 K, and relaxed it. r²SCAN in our DFT code at 500 eV (PAW, Γ point, dipole correction) then relaxed it for up to 12 steps, towards 0.12 eV/Å. Atoms tagged 0 stayed where the potentials put them, and those tagged 2 moved as one body. The undoped stacks' and crystalline oxides' values were calculated beforehand in our DFT code, with the same PAW files. A threshold shift is the vacuum step of a blank, which is the same stack with a layer of HfO₂, less this stack's. The learned potential is poor for open 4f shells, so it melted Y in place of Dy, and only the DFT relaxation tells the two apart. There Dy is trivalent, with its 4f electrons held in the core, so their levels are left out of the gap.", "check_against_measurements": "This method missed its check: for six elements, differences between mean shifts were 0.32 V off, where 0.25 was allowed and predicting no change gives 0.44. That supports a large change's direction, and not its size. The other quantities are unchecked. Measured with Dy alone, in other stacks: about −0.25 V from a 1 nm cap, of which an unknown share reached the interface (Van Elshocht et al., Journal of Vacuum Science and Technology B 27, 209, 2009). No measured shift was compared for Rb.", "limits": "There is no silicon channel, gate metal or fixed charge, and the layer was put at the interface by hand. The potentials have no explicit long-range electrostatics. PET-MAD's energies favour large dipoles more than r²SCAN's do, so it probably exaggerates differences between layers. The slab's free faces can set its gap. The melt's height is fixed by an assumed volume for each oxide, which the added thickness mostly repeats.", "note": "This is one small glass. Its step scatters from glass to glass by 0.6 to 1.2 V, depending on the layer, so only the mean of many is a prediction. A state's shares are as our DFT code divides it among the atoms, and another division would give other shares.", "caution": "Some of these results are doubtful; see the notes after them.", "zero_of_the_shifts": "The blank only adds HfO₂ to HfO₂, which should shift nothing, yet its vacuum step lies 0.26 ± 0.05 V from that of the stack with no layer, for an unknown cause. So the zero of these shifts is unsure by about that much, and those from the blank were mostly more negative than the measured ones.", "threshold_shift_of_all_cells_V": {"mean": -0.789, "standard_error": 0.092, "cells": 127, "mean_from_the_stack_with_no_layer": -0.521}, "r2SCAN": {"vacuum_step_hafnia_less_silica_eV": -1.802, "slab_gap_eV": 3.459, "highest_filled_state_shares": {"Si": 0.05, "O": 0.94, "Hf": 0.0, "Dy": 0.0, "Rb": 0.01}, "lowest_empty_state_shares": {"Si": 0.0, "O": 0.4, "Hf": 0.59, "Dy": 0.01, "Rb": 0.0}, "threshold_shift_V": 0.176, "largest_force_left_eV_per_angstrom": 0.137, "dopants": {"Dy": {"effective_coordination_number": 4.79, "oxygen_bond_angstrom": 2.23, "share_of_its_oxygens_on_Si": 0.41, "share_of_its_oxygens_on_Hf": 0.59}, "Rb": {"effective_coordination_number": 5.59, "oxygen_bond_angstrom": 2.819, "share_of_its_oxygens_on_Si": 0.92, "share_of_its_oxygens_on_Hf": 0.0}}, "Si_O_Si_bridges": 43, "oxygens_on_one_Si": 10, "O_O_bonds": 0}, "structure_from_the_learned_potentials": {"cell_angstrom": [10.5, 10.5, 29.0], "elements": "Si Si O O Si O O Si O Si Si Si O O O O Si Si O O O O Si O O O O O Si O Si O O O O O Si O Si O Si O O O O O O O O O Si O Si Si Si Si O Si O O O O O Si Si O O O O O O Si O O O O O O Hf O O O O O Hf O O Hf O Hf O O Hf O O O Hf Hf O Hf Hf O O Hf O O O O Hf Hf O Hf Hf Hf O O O O Hf O O O O O O O Hf O Hf Hf O O Hf O O O O Hf Hf Hf O Hf O O O Dy Dy Dy O Rb O Rb O O O Dy O O Dy Dy O O", "tags": "100111101110010111010010101001011010100111000111111010001110000100111010112212212112222221111121121222211212222121211112221111112122212121211122111111111111111111", "positions_angstrom": [[9.357, 3.717, 11.881], [10.06, 7.42, 6.21], [2.42, 7.739, 7.349], [3.273, 7.83, 9.636], [9.967, 9.537, 14.208], [0.899, 3.335, 9.573], [8.965, 5.835, 9.365], [6.4, 3.985, 6.757], [5.047, 9.551, 9.798], [3.213, 2.044, 13.104], [6.01, 1.602, 12.042], [7.18, 6.887, 5.904], [9.618, 8.591, 7.262], [4.418, 1.238, 12.375], [2.889, 2.609, 8.273], [0.411, 9.676, 9.833], [1.326, 2.515, 10.942], [7.863, 4.649, 9.458], [6.654, 5.325, 5.814], [1.01, 6.463, 9.846], [2.307, 5.9, 5.553], [6.117, 7.909, 5.174], [5.391, 4.451, 10.976], [0.992, 3.598, 6.747], [4.166, 4.33, 9.901], [8.722, 7.001, 5.345], [10.047, 9.7, 12.574], [6.251, 1.048, 8.321], [8.091, 9.01, 7.627], [6.545, 5.28, 10.162], [3.432, 8.661, 8.199], [1.952, 1.073, 10.482], [9.116, 8.268, 14.83], [0.709, 1.144, 8.194], [8.47, 3.549, 10.494], [4.889, 4.062, 7.326], [10.054, 6.252, 10.472], [2.571, 5.163, 8.028], [4.986, 8.916, 5.799], [2.862, 6.182, 11.763], [1.54, 0.16, 9.168], [6.716, 1.617, 13.468], [0.806, 8.001, 5.306], [0.138, 6.085, 6.971], [6.625, 2.439, 6.176], [3.648, 10.0, 15.158], [6.716, 0.545, 11.024], [10.074, 5.194, 11.702], [10.464, 2.51, 11.813], [1.59, 8.33, 11.615], [2.254, 7.121, 10.662], [2.778, 10.134, 8.192], [0.138, 8.945, 11.267], [1.266, 2.675, 8.082], [3.678, 4.028, 8.393], [6.469, 0.862, 6.696], [5.21, 5.144, 12.394], [2.123, 0.037, 14.978], [5.929, 2.954, 11.187], [7.447, 4.266, 7.956], [7.717, 10.283, 6.64], [4.834, 8.659, 7.405], [3.55, 8.438, 5.112], [6.32, 10.422, 9.536], [1.484, 5.181, 6.802], [7.299, 7.582, 7.39], [2.469, 3.064, 12.03], [7.689, 9.51, 9.122], [6.592, 1.027, 16.305], [5.354, 0.035, 5.771], [2.12, 0.948, 13.618], [2.321, 7.546, 5.734], [0.07, 9.616, 18.19], [0.262, 4.657, 16.335], [3.682, 4.388, 23.837], [6.127, 7.882, 23.885], [10.385, 7.879, 20.204], [6.447, 6.13, 22.072], [7.564, 0.882, 22.352], [5.067, 1.156, 20.103], [3.726, 6.127, 21.876], [3.618, 6.694, 14.992], [2.561, 9.193, 18.046], [8.981, 9.63, 21.876], [7.565, 4.382, 22.358], [8.935, 7.883, 23.833], [3.681, 0.883, 23.828], [2.316, 7.88, 22.354], [6.122, 0.878, 23.877], [1.137, 7.866, 18.663], [7.834, 0.769, 20.243], [10.366, 0.83, 20.008], [9.197, 9.658, 19.784], [7.584, 4.234, 16.344], [8.929, 0.884, 23.829], [5.747, 9.278, 19.597], [9.108, 6.159, 19.733], [10.229, 6.13, 23.462], [4.738, 7.088, 18.414], [2.316, 4.382, 22.359], [4.98, 9.628, 23.456], [6.446, 2.632, 22.07], [1.201, 9.631, 22.074], [6.806, 4.116, 18.278], [1.898, 0.928, 16.315], [6.126, 4.377, 23.888], [10.32, 4.465, 19.536], [8.974, 2.636, 21.876], [4.978, 6.129, 23.464], [2.312, 0.882, 22.357], [3.725, 2.638, 21.878], [1.163, 4.214, 18.002], [7.567, 7.88, 22.358], [3.953, 2.78, 19.652], [1.197, 6.13, 22.067], [7.854, 7.832, 20.174], [2.178, 6.078, 18.278], [2.698, 7.895, 20.219], [9.3, 2.566, 19.767], [8.933, 4.388, 23.834], [3.729, 9.628, 21.872], [1.196, 2.631, 22.067], [2.709, 2.783, 17.989], [5.082, 4.572, 19.525], [2.561, 4.308, 20.217], [7.853, 4.358, 20.145], [1.256, 0.797, 18.312], [7.84, 9.648, 18.124], [10.228, 9.63, 23.463], [3.639, 6.02, 19.742], [0.877, 7.878, 23.884], [0.872, 0.882, 23.886], [4.978, 2.631, 23.463], [5.349, 2.656, 17.992], [0.876, 4.378, 23.884], [6.259, 8.142, 16.479], [3.685, 7.881, 23.826], [3.854, 9.792, 19.641], [10.227, 2.631, 23.461], [6.577, 7.878, 18.479], [2.523, 0.894, 19.966], [6.417, 0.797, 18.618], [6.452, 9.629, 22.064], [8.975, 6.132, 21.876], [9.584, 7.718, 11.034], [8.029, 2.405, 14.907], [4.275, 1.615, 16.305], [3.43, 5.201, 13.534], [4.585, 0.087, 17.813], [6.838, 7.73, 11.201], [7.859, 2.41, 18.392], [4.047, 9.076, 12.397], [0.095, 2.408, 18.101], [3.706, 2.942, 14.363], [1.001, 9.393, 14.78], [7.655, 9.69, 15.937], [7.61, 6.079, 18.212], [8.69, 3.705, 13.328], [9.072, 5.893, 16.159], [4.024, 8.142, 16.405], [9.209, 0.368, 14.816], [10.041, 6.769, 17.929]]}, "structure_after_r2SCAN": {"cell_angstrom": [10.5, 10.5, 29.0], "elements": "Si Si O O Si O O Si O Si Si Si O O O O Si Si O O O O Si O O O O O Si O Si O O O O O Si O Si O Si O O O O O O O O O Si O Si Si Si Si O Si O O O O O Si Si O O O O O O Si O O O O O O Hf O O O O O Hf O O Hf O Hf O O Hf O O O Hf Hf O Hf Hf O O Hf O O O O Hf Hf O Hf Hf Hf O O O O Hf O O O O O O O Hf O Hf Hf O O Hf O O O O Hf Hf Hf O Hf O O O Dy Dy Dy O Rb O Rb O O O Dy O O Dy Dy O O", "tags": "100111101110010111010010101001011010100111000111111010001110000100111010112212212112222221111121121222211212222121211112221111112122212121211122111111111111111111", "positions_angstrom": [[9.378, 3.798, 11.75], [10.06, 7.42, 6.21], [2.42, 7.739, 7.349], [3.298, 7.861, 9.64], [10.031, 9.788, 14.145], [0.863, 3.363, 9.527], [8.901, 5.96, 9.313], [6.4, 3.985, 6.757], [5.155, 9.583, 9.887], [3.313, 2.122, 12.826], [6.158, 1.632, 12.047], [7.18, 6.887, 5.904], [9.618, 8.591, 7.262], [4.55, 1.255, 12.242], [2.889, 2.609, 8.273], [0.42, 9.657, 9.786], [1.321, 2.55, 10.874], [7.878, 4.711, 9.412], [6.654, 5.325, 5.814], [0.912, 6.653, 9.678], [2.307, 5.9, 5.553], [6.117, 7.909, 5.174], [5.428, 4.523, 10.986], [0.992, 3.598, 6.747], [4.261, 4.242, 9.882], [8.722, 7.001, 5.345], [10.134, 9.884, 12.503], [6.251, 1.048, 8.321], [8.091, 9.01, 7.627], [6.577, 5.31, 10.147], [3.432, 8.661, 8.199], [1.912, 1.08, 10.458], [9.076, 8.543, 14.632], [0.709, 1.144, 8.194], [8.537, 3.578, 10.359], [4.889, 4.062, 7.326], [10.01, 6.377, 10.392], [2.571, 5.163, 8.028], [4.986, 8.916, 5.799], [2.645, 6.034, 11.546], [1.534, 0.157, 9.149], [6.892, 1.387, 13.462], [0.806, 8.001, 5.306], [0.138, 6.085, 6.971], [6.625, 2.439, 6.176], [3.717, 10.23, 14.883], [6.877, 0.717, 10.928], [10.084, 5.275, 11.577], [10.51, 2.621, 11.813], [1.582, 8.328, 11.592], [2.181, 7.146, 10.559], [2.778, 10.134, 8.192], [0.15, 9.003, 11.252], [1.266, 2.675, 8.082], [3.678, 4.028, 8.393], [6.469, 0.862, 6.696], [5.13, 5.419, 12.264], [2.205, 0.272, 14.73], [6.06, 3.134, 11.499], [7.447, 4.266, 7.956], [7.717, 10.283, 6.64], [4.834, 8.659, 7.405], [3.55, 8.438, 5.112], [6.4, 10.46, 9.544], [1.484, 5.181, 6.802], [7.299, 7.582, 7.39], [2.558, 3.137, 11.788], [7.734, 9.52, 9.123], [6.608, 1.536, 15.996], [5.354, 0.035, 5.771], [2.168, 1.069, 13.31], [2.321, 7.546, 5.734], [0.102, 10.027, 17.729], [0.33, 5.093, 15.848], [3.768, 4.853, 23.333], [6.213, 8.347, 23.381], [10.456, 8.328, 19.749], [6.533, 6.595, 21.569], [7.65, 1.347, 21.849], [5.146, 1.598, 19.659], [3.812, 6.592, 21.372], [3.569, 6.918, 14.649], [2.597, 9.696, 17.642], [9.067, 10.095, 21.372], [7.65, 4.846, 21.855], [9.021, 8.347, 23.33], [3.767, 1.348, 23.324], [2.401, 8.344, 21.85], [6.208, 1.343, 23.374], [1.21, 8.32, 18.228], [7.918, 1.228, 19.731], [10.423, 1.26, 19.52], [9.213, 10.098, 19.256], [7.63, 4.692, 15.92], [9.014, 1.349, 23.325], [5.838, 9.706, 19.108], [9.198, 6.62, 19.246], [10.315, 6.595, 22.958], [4.877, 7.493, 17.983], [2.401, 4.846, 21.855], [5.066, 10.093, 22.952], [6.532, 3.097, 21.566], [1.287, 10.096, 21.571], [6.883, 4.586, 17.837], [1.988, 1.333, 15.933], [6.212, 4.842, 23.384], [10.406, 4.926, 19.042], [9.06, 3.1, 21.372], [5.064, 6.594, 22.96], [2.398, 1.347, 21.853], [3.811, 3.103, 21.374], [1.26, 4.691, 17.505], [7.653, 8.345, 21.854], [4.042, 3.235, 19.189], [1.282, 6.594, 21.563], [7.937, 8.306, 19.652], [2.316, 6.576, 17.732], [2.776, 8.331, 19.739], [9.414, 3.03, 19.262], [9.019, 4.853, 23.33], [3.814, 10.093, 21.368], [1.281, 3.096, 21.563], [2.864, 3.334, 17.458], [5.17, 5.029, 19.105], [2.623, 4.774, 19.711], [7.946, 4.823, 19.654], [1.303, 1.171, 17.894], [7.855, 10.102, 17.516], [10.314, 10.094, 22.96], [3.726, 6.468, 19.262], [0.963, 8.343, 23.38], [0.957, 1.347, 23.382], [5.063, 3.096, 22.959], [5.451, 3.123, 17.595], [0.962, 4.843, 23.38], [6.176, 8.561, 15.946], [3.77, 8.346, 23.323], [3.963, 10.266, 19.189], [10.312, 3.096, 22.957], [6.682, 8.37, 17.92], [2.599, 1.386, 19.495], [6.509, 1.232, 18.134], [6.537, 10.094, 21.561], [9.06, 6.597, 21.372], [9.558, 7.799, 11.073], [8.184, 2.742, 14.878], [4.272, 2.098, 15.987], [3.333, 5.305, 13.362], [4.648, 0.549, 17.403], [6.823, 7.72, 11.201], [7.999, 2.891, 17.862], [4.034, 9.077, 12.295], [0.244, 2.864, 17.643], [3.795, 3.099, 14.029], [1.067, 9.609, 14.71], [7.305, 10.2, 15.129], [7.718, 6.559, 17.707], [8.59, 3.824, 13.125], [9.12, 6.399, 15.732], [3.97, 8.344, 16.064], [9.32, 0.637, 14.734], [10.17, 7.178, 17.48]]}, "notes_on_the_results": {"known_limit": "Where our DFT code holds a lanthanide's 4f shell in the core, it uses pslibrary's PAW files with an added f projector. That projector was set by agreement with VASP, so a repeat in VASP isn't wholly independent. "}, "run_times": ["melt and quench of 2 cells with the learned potential PET-MAD, 64 runs (162 atoms): 2,013 to 7,165 s each on 4 vCPUs (AMD EPYC, Intel Xeon).", "r²SCAN relaxation in our DFT code, 127 runs (162 atoms): 134 to 1,082 s each on 16 vCPUs (AMD EPYC, Intel Xeon).", "HSE06 single point in our DFT code, 4 runs (162 atoms): 441 to 840 s each on 16 vCPUs (AMD EPYC, Intel Xeon)."]}